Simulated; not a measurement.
{"series": "S between two crystals of Cu(111)", "what_changes": "its amount", "about": "These values are gathered from the members' own records, and the series may have further members that aren't given here. A pair of members is compared in the methods that have both. The methods disagree on it if two put it in opposite orders, each by more than any stated margin, and it's otherwise too close to tell if one is within that margin. Signs are counted likewise. A percentage is null where the mean size is within the margin. Agreement between methods doesn't show that they're right.", "quantities": [{"quantity": "the specific resistance at 300 K, in fΩ m²", "methods_and_checks": ["Landauer transmission at zero bias between perfect leads, by plane-wave DFT, with every method on one structure. The value is 1/G − (1/G₁ + 1/G₂)/2, where G₁ and G₂ are the ballistic conductances of the two leads alone. A join with foreign atoms is in the lowest form that was found with the conductors' faces free to rearrange, and not as a process would leave it. Leads of one conductor are aligned or twinned, so their clean join has no ordinary grain boundary and little or no resistance, whereas two conductors' has its own. Its values can differ twofold between nearly tied forms, or between repeats. This method missed its lab check. On sharp joins of 27 pairs of elemental metals, the main method differed from the resistances measured in cold, mostly sputtered multilayers by a factor of 1.8 on average, with 16 too high, and several off by over threefold. A magnet counted by a quarter of the sum of its two spins' resistances. Without the 4 pairs that mix most in those samples the mean factor was 1.6. Where two pairs' measurements differ by over 75%, it ordered them rightly 83% of the time. Through a layer of h-BN it was many orders of magnitude under the one measurement, whose transferred sheet may not have been in clean contact. We found no usable measurement for a conducting liner, a residue or a compound's join."], "members": [{"member": "about 3 S atoms per nm²", "note": "It has 3.0 per nm². From the bottom up, the repeat's layers of atoms around the S are 12 Cu / 12 Cu / 10 Cu + 2 S / 12 Cu / 12 Cu, with 2.1, 2.1, 2.1 and 2.1 Å between their mean heights. The plane there that the fewest bonds between the leads' atoms cross has 83% as many as in the lower crystal, counting a bond as fading from 2.6 to 2.91 Å. Other forms, in r²SCAN: 0.375 (0.00 J/m² higher) and 0.385 (0.00 J/m² higher).", "r²SCAN": 0.377, "PBEsol": 0.358, "LAK": 0.395}, {"member": "about 7.5 S atoms per nm²", "note": "It has 7.5 per nm². From the bottom up, the repeat's layers of atoms around the S are 12 Cu / 12 Cu / 11 Cu + 1 S / 7 Cu + 3 S / 11 Cu + 1 S / 12 Cu / 12 Cu, with 2.1, 2.1, 2.1, 2.1, 2.1 and 2.1 Å between their mean heights. The plane there that the fewest bonds between the leads' atoms cross has 55% as many as in the lower crystal, counting a bond as fading from 2.6 to 2.91 Å. Other forms, in r²SCAN: 0.907 (0.01 J/m² higher) and 0.85 (0.03 J/m² higher).", "r²SCAN": 0.894, "PBEsol": 0.839, "LAK": 0.945}, {"member": "about 12 S atoms per nm²", "note": "It has 12.0 per nm². From the bottom up, the repeat's layers of atoms around the S are 12 Cu / 12 Cu / 4 S + 3 Cu / 4 S + 3 Cu / 12 Cu / 12 Cu, with 2.1, 2.0, 2.2, 2.0 and 2.1 Å between their mean heights. One plane there is crossed by no bond of under 2.91 Å between the leads' atoms. Other forms, in r²SCAN: 4.41 (0.01 J/m² higher) and 4.67 (0.04 J/m² higher).", "r²SCAN": 4.55, "PBEsol": 3.68, "LAK": 5.47}], "agreement": {"margin": 0.02, "all methods": {"on_each_member's_sign": {"agree": 3, "disagree": 0}, "on_each_pair's_order": {"agree": 3, "disagree": 0}}, "PBEsol against r²SCAN": {"on_each_member's_sign": {"agree": 3, "disagree": 0}, "on_each_pair's_order": {"agree": 3, "disagree": 0}, "mean_difference": -0.315, "mean_absolute_difference_as_percent_of_the_mean_size": 16.2, "mean_absolute_difference_in_changes_between_members_as_percent_of_their_mean_size": 20.4}, "LAK against r²SCAN": {"on_each_member's_sign": {"agree": 3, "disagree": 0}, "on_each_pair's_order": {"agree": 3, "disagree": 0}, "mean_difference": 0.33, "mean_absolute_difference_as_percent_of_the_mean_size": 17.0, "mean_absolute_difference_in_changes_between_members_as_percent_of_their_mean_size": 21.6}}}, {"quantity": "the least work of separation that was found, with the foreign atoms free to take either face, in J/m²", "methods_and_checks": ["Plane-wave DFT, at 0 K, with the other methods as single points. A join with foreign atoms is in the lowest form that was found with the conductors' faces free to rearrange, and not as a process would leave it. Leads of one conductor are aligned or twinned, so their clean join has no ordinary grain boundary and little or no resistance, whereas two conductors' has its own. Its values can differ twofold between nearly tied forms, or between repeats. The work of separation is the least that was found for a cut at the join, with the foreign atoms free to take any place on either face, so a fast crack may need more. The leads' atoms only relax after each such move, though that can rebuild a face. None comes from or goes to the bulk on parting, so the faces keep any vacancies of the join. Works of adhesion missed our lab check, on 12 similar pairs, nearly all with Cu. Clean cells at 0 K differed from the measurements, most of which were made hot, by 99% of their size on average (10 too high)."], "members": [{"member": "about 3 S atoms per nm²", "note": "It has 3.0 per nm². From the bottom up, the repeat's layers of atoms around the S are 12 Cu / 12 Cu / 10 Cu + 2 S / 12 Cu / 12 Cu, with 2.1, 2.1, 2.1 and 2.1 Å between their mean heights. The plane there that the fewest bonds between the leads' atoms cross has 83% as many as in the lower crystal, counting a bond as fading from 2.6 to 2.91 Å.", "r²SCAN": 2.39, "PBEsol": 2.62, "RPBE": 1.65}, {"member": "about 7.5 S atoms per nm²", "note": "It has 7.5 per nm². From the bottom up, the repeat's layers of atoms around the S are 12 Cu / 12 Cu / 11 Cu + 1 S / 7 Cu + 3 S / 11 Cu + 1 S / 12 Cu / 12 Cu, with 2.1, 2.1, 2.1, 2.1, 2.1 and 2.1 Å between their mean heights. The plane there that the fewest bonds between the leads' atoms cross has 55% as many as in the lower crystal, counting a bond as fading from 2.6 to 2.91 Å. On parting, 6 Cu of the leads moved by over 1 Å (up to 2.5), and the work includes whatever that rebuilding gains.", "r²SCAN": 1.08, "PBEsol": 1.36, "RPBE": 0.44}, {"member": "about 12 S atoms per nm²", "note": "It has 12.0 per nm². From the bottom up, the repeat's layers of atoms around the S are 12 Cu / 12 Cu / 4 S + 3 Cu / 4 S + 3 Cu / 12 Cu / 12 Cu, with 2.1, 2.0, 2.2, 2.0 and 2.1 Å between their mean heights. One plane there is crossed by no bond of under 2.91 Å between the leads' atoms. On parting, 2 Cu of the leads moved by over 1 Å (up to 2.3), and the work includes whatever that rebuilding gains.", "r²SCAN": 0.66, "PBEsol": 0.71, "RPBE": 0.22}], "agreement": {"margin": 0.05, "all methods": {"on_each_member's_sign": {"agree": 3, "disagree": 0}, "on_each_pair's_order": {"agree": 3, "disagree": 0}}, "PBEsol against r²SCAN": {"on_each_member's_sign": {"agree": 3, "disagree": 0}, "on_each_pair's_order": {"agree": 3, "disagree": 0}, "mean_difference": 0.187, "mean_absolute_difference_as_percent_of_the_mean_size": 13.6, "mean_absolute_difference_in_changes_between_members_as_percent_of_their_mean_size": 13.3}, "RPBE against r²SCAN": {"on_each_member's_sign": {"agree": 3, "disagree": 0}, "on_each_pair's_order": {"agree": 3, "disagree": 0}, "mean_difference": -0.607, "mean_absolute_difference_as_percent_of_the_mean_size": 44.1, "mean_absolute_difference_in_changes_between_members_as_percent_of_their_mean_size": 17.3}}}]}